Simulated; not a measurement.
{"material": "amorphous In₀.₇Sc₀.₃O₁.₂₉N₀.₁₄ on Si", "family": "amorphous insulators on silicon, germanium and other cubic channels", "design": {"channel": "Si", "host": "In", "guest": "Sc", "share": 0.3, "nitrogen": 0.1}, "what": "one periodic stack of amorphous In₀.₇Sc₀.₃O₁.₂₉N₀.₁₄ and Si(001), with two interfaces", "formula": "In37Sc16N9O82Si88", "method": "A stack is periodic, with two abrupt interfaces on Si(001), and has no native oxide, interlayer, hydrogen or fixed charge. The insulator has just enough extra anions to take the electrons of the faces' cut bonds. The insulator was melted and quenched between the faces by the learned potential PET-MAD, with every mass set to 25 u, under restraints that keep the channel whole, its back bonds free of anions, the anions apart and the film unpolarised. Then r²SCAN relaxed it for up to about eight steps at one k-point, with the channel's inner planes held, and lined up the two sides by the potentials at their atoms. The insulator's edges are medians over 6 cells of the glass alone, which PET-MAD quenched and r²SCAN relaxed. They are from PBE0 with 1/ε∞ of exact exchange, in one snapshot of PET-MAD's zero-point and 300 K vibrations. The channel's edges are HSE06's at r²SCAN's lattice, with the valence edge raised as spin–orbit coupling raises r²SCAN's. The code is our DFT code, but for the channel's lattice and spin–orbit shift and the glass's ε∞, which are VASP's.", "check_against_measurements": {"summary": "This method failed its check, against internal photoemission from one group on 12 channels and photoemission from seven groups on silicon. Between channels, a change in the insulator's conduction edge over the channel's valence edge was 0.68 eV off (root mean square), where 0.5 was allowed and predicting no change gives 0.70. A change of insulator was 0.69 eV off for electrons, against 0.64, and 0.87 for holes, against 0.92. Without silica, both were about twice as far off as predicting no change. Against internal photoemission, the conduction edges of insulators other than silica lay 0.5 eV too low on silicon, on average, and 0.5 eV too high on germanium. Barriers for holes were 0.7 eV too high on average, and Al₂O₃'s and HfO₂'s on silicon 0.9 to 2.3 eV too high. Nine of the alloy channels weren't compared, SiGe among them. The channel's gap, which the barrier for electrons subtracts, is unchecked, as are the density, the permittivity and the bonds.", "properties": {}}, "caveats": ["The potential feels no long-range field, and it sets where the ions near the interface end up, and so the interface's dipole. Melting eight pairs again in r²SCAN moved their mean barriers by up to 0.7 eV, and the standard errors leave that out.", "A stack has a gap if r²SCAN gives it over 0.3 eV at its one k-point. The others are averaged in, and the mean is unsound if they are the majority.", "By our own rule, a cell is partly crystallised if its cations' strongest Bragg peak is over half a perfect crystal's. Glassy ones have 0.15 to 0.4 of it, and some lie between.", "The hybrid's gaps of these glasses can miss those of real films by about 2 eV either way. Silica's is 9.9 eV against a measured 8.9 (Afanas'ev and Stesmans, 2000)."], "this_stack": {"electron_barrier_ev": null, "hole_barrier_ev": null, "r2scan_gap_at_one_k_point_ev": 0.08}, "mean_of_all_stacks": {"electron_barrier_ev": null, "hole_barrier_ev": null, "percent_with_a_gap": 20.0}, "partly_crystallised": false, "strongest_bragg_peak_of_the_cations": 0.282, "mean_atom_of_the_channel_faces": {"bonds_to_insulator_anions": 2.25, "bonds_to_insulator_cations": 0.0, "bonds_along_the_face": 0.0, "share_with_under_four_bonds": 0.0}, "largest_force_left_ev_angstrom": 0.087, "quench_ps": 13.8, "structure_from_learned_potential": {"lattice_angstrom": [[10.88, 0.0, 0.0], [0.0, 10.88, 0.0], [0.0, 0.0, 32.233]], "sites_fractional": [["Si", 0.024, 0.0226, 0.4188], ["Si", 0.2321, 0.2299, 0.4218], ["Si", 0.0247, 0.4925, 0.4218], ["Si", 0.2424, 0.6874, 0.434], ["Si", 0.5336, 0.023, 0.4305], ["Si", 0.7358, 0.2352, 0.422], ["Si", 0.5329, 0.5394, 0.4213], ["Si", 0.7572, 0.6993, 0.4398], ["Si", 0.131, 0.365, 0.3767], ["Si", 0.3822, 0.1185, 0.3839], ["Si", 0.1343, 0.8851, 0.3792], ["Si", 0.3738, 0.6154, 0.3812], ["Si", 0.6288, 0.3803, 0.3821], ["Si", 0.8709, 0.1223, 0.3802], ["Si", 0.6071, 0.8903, 0.3784], ["Si", 0.8779, 0.6152, 0.3845], ["Si", 0.9961, 0.2464, 0.3372], ["Si", 0.2592, 0.0042, 0.3369], ["Si", 0.0005, 0.7489, 0.3408], ["Si", 0.2508, 0.4974, 0.3368], ["Si", 0.4997, 0.2531, 0.3402], ["Si", 0.7488, 0.9969, 0.3379], ["Si", 0.4929, 0.75, 0.3389], ["Si", 0.7527, 0.501, 0.3385], ["Si", 0.125, 0.125, 0.2953], ["Si", 0.375, 0.375, 0.2953], ["Si", 0.125, 0.625, 0.2953], ["Si", 0.375, 0.875, 0.2953], ["Si", 0.625, 0.125, 0.2953], ["Si", 0.875, 0.375, 0.2953], ["Si", 0.625, 0.625, 0.2953], ["Si", 0.875, 0.875, 0.2953], ["Si", 0.0, 0.0, 0.2531], ["Si", 0.25, 0.25, 0.2531], ["Si", 0.0, 0.5, 0.2531], ["Si", 0.25, 0.75, 0.2531], ["Si", 0.5, 0.0, 0.2531], ["Si", 0.75, 0.25, 0.2531], ["Si", 0.5, 0.5, 0.2531], ["Si", 0.75, 0.75, 0.2531], ["Si", 0.125, 0.375, 0.211], ["Si", 0.375, 0.125, 0.211], ["Si", 0.125, 0.875, 0.211], ["Si", 0.375, 0.625, 0.211], ["Si", 0.625, 0.375, 0.211], ["Si", 0.875, 0.125, 0.211], ["Si", 0.625, 0.875, 0.211], ["Si", 0.875, 0.625, 0.211], ["Si", 0.0, 0.25, 0.1688], ["Si", 0.25, 0.0, 0.1688], ["Si", 0.0, 0.75, 0.1688], ["Si", 0.25, 0.5, 0.1688], ["Si", 0.5, 0.25, 0.1688], ["Si", 0.75, 0.0, 0.1688], ["Si", 0.5, 0.75, 0.1688], ["Si", 0.75, 0.5, 0.1688], ["Si", 0.125, 0.125, 0.1266], ["Si", 0.375, 0.375, 0.1266], ["Si", 0.125, 0.625, 0.1266], ["Si", 0.375, 0.875, 0.1266], ["Si", 0.625, 0.125, 0.1266], ["Si", 0.875, 0.375, 0.1266], ["Si", 0.625, 0.625, 0.1266], ["Si", 0.875, 0.875, 0.1266], ["Si", 0.0037, 0.9973, 0.0826], ["Si", 0.2494, 0.2459, 0.0816], ["Si", 0.998, 0.5023, 0.0857], ["Si", 0.2529, 0.7523, 0.0827], ["Si", 0.4947, 0.0013, 0.0834], ["Si", 0.7495, 0.2518, 0.0864], ["Si", 0.5006, 0.5012, 0.0833], ["Si", 0.7498, 0.7512, 0.0838], ["Si", 0.1127, 0.3719, 0.0434], ["Si", 0.3725, 0.1192, 0.0355], ["Si", 0.1412, 0.8857, 0.0386], ["Si", 0.3855, 0.6317, 0.0397], ["Si", 0.6327, 0.3777, 0.0431], ["Si", 0.8695, 0.127, 0.0442], ["Si", 0.6131, 0.8675, 0.044], ["Si", 0.8869, 0.6346, 0.042], ["Si", 0.9596, 0.2734, 0.9987], ["Si", 0.2996, 0.9797, 0.9783], ["Si", 0.0435, 0.7344, 0.9972], ["Si", 0.2302, 0.5125, 0.0054], ["Si", 0.5327, 0.2312, 0.0005], ["Si", 0.7292, 0.0082, 0.006], ["Si", 0.4584, 0.7337, 0.9745], ["Si", 0.7767, 0.4918, 0.0019], ["O", 0.4802, 0.9524, 0.8671], ["In", 0.0549, 0.4993, 0.6797], ["In", 0.3282, 0.964, 0.6363], ["O", 0.2678, 0.4198, 0.9669], ["In", 0.7762, 0.4573, 0.7395], ["In", 0.8963, 0.4958, 0.9169], ["In", 0.9039, 0.9844, 0.6673], ["O", 0.7776, 0.839, 0.4541], ["N", 0.8521, 0.6752, 0.8905], ["O", 0.5591, 0.784, 0.5462], ["N", 0.8683, 0.3853, 0.9763], ["N", 0.8764, 0.313, 0.7658], ["Sc", 0.4178, 0.7352, 0.5889], ["O", 0.3024, 0.6424, 0.628], ["O", 0.7006, 0.268, 0.6075], ["O", 0.2861, 0.2892, 0.4635], ["In", 0.2973, 0.2323, 0.524], ["O", 0.1254, 0.1511, 0.5323], ["Sc", 0.8264, 0.0572, 0.8487], ["O", 0.6951, 0.98, 0.7397], ["O", 0.0014, 0.7852, 0.9511], ["In", 0.5778, 0.987, 0.9234], ["In", 0.8293, 0.3667, 0.8236], ["In", 0.8844, 0.8965, 0.5043], ["O", 0.0365, 0.8929, 0.6287], ["O", 0.4092, 0.5509, 0.7253], ["In", 0.8319, 0.4494, 0.5011], ["In", 0.5915, 0.9184, 0.6865], ["In", 0.983, 0.9969, 0.9485], ["Sc", 0.0321, 0.21, 0.7515], ["O", 0.6411, 0.0126, 0.5764], ["N", 0.0147, 0.4334, 0.4725], ["O", 0.9318, 0.5398, 0.8156], ["O", 0.8649, 0.0834, 0.5124], ["O", 0.9505, 0.8509, 0.7195], ["O", 0.4436, 0.1524, 0.5528], ["In", 0.1527, 0.5294, 0.5077], ["O", 0.4841, 0.0601, 0.66], ["O", 0.1173, 0.3451, 0.7141], ["O", 0.5734, 0.8086, 0.9505], ["O", 0.5196, 0.3029, 0.9562], ["O", 0.99, 0.7935, 0.8119], ["In", 0.796, 0.6622, 0.6712], ["Sc", 0.8388, 0.8871, 0.7695], ["O", 0.3415, 0.5368, 0.8648], ["O", 0.6764, 0.4624, 0.5376], ["O", 0.0637, 0.882, 0.5445], ["O", 0.9393, 0.0507, 0.7941], ["O", 0.8094, 0.2912, 0.4615], ["In", 0.5772, 0.0097, 0.8139], ["O", 0.6303, 0.1162, 0.9861], ["O", 0.5571, 0.3946, 0.8808], ["Sc", 0.9936, 0.75, 0.5842], ["Sc", 0.4997, 0.4735, 0.8283], ["In", 0.3235, 0.4678, 0.6003], ["O", 0.9057, 0.3179, 0.545], ["Sc", 0.0139, 0.7915, 0.8783], ["Sc", 0.6836, 0.8161, 0.5933], ["O", 0.2015, 0.8088, 0.8713], ["Sc", 0.3574, 0.6948, 0.6854], ["In", 0.7834, 0.1513, 0.5641], ["In", 0.9897, 0.2256, 0.4919], ["O", 0.4377, 0.0582, 0.7751], ["In", 0.2302, 0.2557, 0.6687], ["O", 0.1132, 0.6144, 0.4274], ["In", 0.5687, 0.6648, 0.7529], ["O", 0.7405, 0.9117, 0.8294], ["O", 0.3871, 0.3671, 0.7959], ["O", 0.0185, 0.9435, 0.4612], ["O", 0.4646, 0.5661, 0.5652], ["In", 0.4086, 0.4442, 0.9204], ["O", 0.3507, 0.9051, 0.5752], ["O", 0.98, 0.6563, 0.6443], ["O", 0.7599, 0.6185, 0.4828], ["O", 0.2842, 0.2994, 0.8909], ["O", 0.6173, 0.67, 0.4221], ["O", 0.5075, 0.7959, 0.6383], ["O", 0.2172, 0.1195, 0.6249], ["Sc", 0.1573, 0.3098, 0.9316], ["O", 0.1327, 0.6161, 0.9872], ["O", 0.4981, 0.9735, 0.4753], ["O", 0.8184, 0.346, 0.8855], ["O", 0.3572, 0.304, 0.7132], ["N", 0.6551, 0.5642, 0.7036], ["O", 0.8354, 0.8076, 0.5597], ["O", 0.4376, 0.6128, 0.9483], ["In", 0.6239, 0.4651, 0.5988], ["O", 0.6804, 0.4908, 0.8051], ["In", 0.0924, 0.7835, 0.6824], ["O", 0.6795, 0.2994, 0.7032], ["O", 0.7295, 0.5736, 0.962], ["O", 0.693, 0.1124, 0.8952], ["In", 0.3059, 0.7007, 0.8285], ["O", 0.6329, 0.1342, 0.4368], ["O", 0.2175, 0.8288, 0.4189], ["O", 0.7165, 0.6299, 0.6115], ["N", 0.9082, 0.1465, 0.7005], ["O", 0.246, 0.4059, 0.5452], ["O", 0.2613, 0.6743, 0.4842], ["O", 0.9636, 0.9661, 0.8839], ["In", 0.2093, 0.9351, 0.4973], ["Sc", 0.2679, 0.4418, 0.7496], ["In", 0.296, 0.9771, 0.8874], ["O", 0.1804, 0.9996, 0.9459], ["O", 0.7471, 0.7273, 0.7727], ["In", 0.5172, 0.4056, 0.6933], ["O", 0.3992, 0.0384, 0.9429], ["O", 0.1746, 0.6189, 0.712], ["O", 0.9269, 0.5743, 0.7229], ["O", 0.105, 0.1475, 0.4368], ["Sc", 0.3246, 0.938, 0.7427], ["N", 0.4717, 0.3704, 0.6292], ["O", 0.2186, 0.0743, 0.8403], ["In", 0.0756, 0.0435, 0.5845], ["O", 0.4759, 0.8154, 0.7261], ["O", 0.4871, 0.6575, 0.8111], ["N", 0.2649, 0.8643, 0.6865], ["O", 0.1895, 0.5637, 0.7973], ["Sc", 0.6644, 0.2846, 0.9125], ["O", 0.7547, 0.8589, 0.6551], ["O", 0.0362, 0.5811, 0.5587], ["In", 0.7671, 0.7577, 0.9439], ["In", 0.3062, 0.1867, 0.7941], ["In", 0.1088, 0.9581, 0.8036], ["In", 0.7771, 0.6569, 0.8306], ["Sc", 0.0288, 0.6351, 0.7753], ["O", 0.1596, 0.4046, 0.6311], ["O", 0.2466, 0.8307, 0.7836], ["O", 0.4983, 0.5153, 0.4689], ["Sc", 0.4936, 0.9709, 0.5372], ["O", 0.7026, 0.1612, 0.8108], ["O", 0.1507, 0.3065, 0.795], ["O", 0.185, 0.076, 0.7525], ["Sc", 0.5763, 0.602, 0.5156], ["N", 0.7979, 0.943, 0.9638], ["O", 0.9118, 0.1101, 0.6108], ["O", 0.0225, 0.1942, 0.9597], ["In", 0.9845, 0.4221, 0.594], ["In", 0.1928, 0.4211, 0.8454], ["In", 0.7536, 0.1666, 0.7452], ["O", 0.0709, 0.4339, 0.898], ["In", 0.8486, 0.2758, 0.6549], ["In", 0.5247, 0.1837, 0.6119], ["O", 0.3446, 0.8339, 0.9764]]}, "structure_after_r2scan": {"lattice_angstrom": [[10.88, 0.0, 0.0], [0.0, 10.88, 0.0], [0.0, 0.0, 32.233]], "sites_fractional": [["Si", 0.0235, 0.0248, 0.419], ["Si", 0.2305, 0.2334, 0.4222], ["Si", 0.0236, 0.4951, 0.4221], ["Si", 0.2407, 0.6904, 0.434], ["Si", 0.5333, 0.0259, 0.4306], ["Si", 0.7343, 0.2388, 0.4221], ["Si", 0.5327, 0.5448, 0.4203], ["Si", 0.758, 0.7031, 0.4386], ["Si", 0.1296, 0.3669, 0.3768], ["Si", 0.3809, 0.1201, 0.384], ["Si", 0.1325, 0.8877, 0.3789], ["Si", 0.3718, 0.618, 0.381], ["Si", 0.6274, 0.3829, 0.3823], ["Si", 0.8695, 0.1241, 0.3808], ["Si", 0.6052, 0.8906, 0.3786], ["Si", 0.8783, 0.6168, 0.3837], ["Si", 0.9961, 0.246, 0.3372], ["Si", 0.2587, 0.0044, 0.3368], ["Si", 0.0016, 0.75, 0.3406], ["Si", 0.2503, 0.4981, 0.3367], ["Si", 0.4997, 0.2535, 0.3401], ["Si", 0.7492, 0.997, 0.3382], ["Si", 0.4929, 0.75, 0.3388], ["Si", 0.7524, 0.5012, 0.3384], ["Si", 0.125, 0.125, 0.2953], ["Si", 0.375, 0.375, 0.2953], ["Si", 0.125, 0.625, 0.2953], ["Si", 0.375, 0.875, 0.2953], ["Si", 0.625, 0.125, 0.2953], ["Si", 0.875, 0.375, 0.2953], ["Si", 0.625, 0.625, 0.2953], ["Si", 0.875, 0.875, 0.2953], ["Si", 0.0, 0.0, 0.2531], ["Si", 0.25, 0.25, 0.2531], ["Si", 0.0, 0.5, 0.2531], ["Si", 0.25, 0.75, 0.2531], ["Si", 0.5, 0.0, 0.2531], ["Si", 0.75, 0.25, 0.2531], ["Si", 0.5, 0.5, 0.2531], ["Si", 0.75, 0.75, 0.2531], ["Si", 0.125, 0.375, 0.211], ["Si", 0.375, 0.125, 0.211], ["Si", 0.125, 0.875, 0.211], ["Si", 0.375, 0.625, 0.211], ["Si", 0.625, 0.375, 0.211], ["Si", 0.875, 0.125, 0.211], ["Si", 0.625, 0.875, 0.211], ["Si", 0.875, 0.625, 0.211], ["Si", 0.0, 0.25, 0.1688], ["Si", 0.25, 0.0, 0.1688], ["Si", 0.0, 0.75, 0.1688], ["Si", 0.25, 0.5, 0.1688], ["Si", 0.5, 0.25, 0.1688], ["Si", 0.75, 0.0, 0.1688], ["Si", 0.5, 0.75, 0.1688], ["Si", 0.75, 0.5, 0.1688], ["Si", 0.125, 0.125, 0.1266], ["Si", 0.375, 0.375, 0.1266], ["Si", 0.125, 0.625, 0.1266], ["Si", 0.375, 0.875, 0.1266], ["Si", 0.625, 0.125, 0.1266], ["Si", 0.875, 0.375, 0.1266], ["Si", 0.625, 0.625, 0.1266], ["Si", 0.875, 0.875, 0.1266], ["Si", 0.0047, 0.9952, 0.0823], ["Si", 0.2498, 0.2455, 0.0823], ["Si", 0.9988, 0.5008, 0.0854], ["Si", 0.2541, 0.7478, 0.0824], ["Si", 0.494, 0.0033, 0.0843], ["Si", 0.7499, 0.2499, 0.0861], ["Si", 0.4997, 0.5003, 0.0832], ["Si", 0.75, 0.7526, 0.0841], ["Si", 0.1109, 0.3658, 0.0432], ["Si", 0.3696, 0.1183, 0.0364], ["Si", 0.1384, 0.877, 0.038], ["Si", 0.3788, 0.6216, 0.0378], ["Si", 0.6288, 0.3741, 0.0434], ["Si", 0.8703, 0.1236, 0.0435], ["Si", 0.6145, 0.8723, 0.0452], ["Si", 0.8818, 0.631, 0.0422], ["Si", 0.96, 0.27, 0.9991], ["Si", 0.2829, 0.9698, 0.9839], ["Si", 0.0367, 0.7252, 0.9979], ["Si", 0.2216, 0.5028, 0.0029], ["Si", 0.5258, 0.2302, 0.0013], ["Si", 0.725, 0.0099, 0.006], ["Si", 0.4406, 0.7203, 0.9741], ["Si", 0.7719, 0.4862, 0.0039], ["O", 0.4629, 0.9283, 0.8733], ["In", 0.0557, 0.5099, 0.6812], ["In", 0.3242, 0.9725, 0.6383], ["O", 0.2538, 0.4088, 0.9631], ["In", 0.7725, 0.4605, 0.7417], ["In", 0.8832, 0.4841, 0.92], ["In", 0.8941, 0.9903, 0.6695], ["O", 0.7778, 0.8446, 0.4513], ["N", 0.8432, 0.6654, 0.8927], ["O", 0.5524, 0.7928, 0.5469], ["N", 0.8667, 0.3823, 0.9788], ["N", 0.8724, 0.3145, 0.7678], ["Sc", 0.413, 0.7446, 0.5906], ["O", 0.3054, 0.6497, 0.6323], ["O", 0.6983, 0.2777, 0.6076], ["O", 0.2813, 0.2935, 0.4644], ["In", 0.2912, 0.2405, 0.5256], ["O", 0.1206, 0.1539, 0.5325], ["Sc", 0.8199, 0.0513, 0.85], ["O", 0.7001, 0.9847, 0.7354], ["O", 0.9906, 0.7807, 0.9523], ["In", 0.5608, 0.9737, 0.9301], ["In", 0.8122, 0.3534, 0.8259], ["In", 0.8777, 0.9031, 0.5036], ["O", 0.0283, 0.9003, 0.6291], ["O", 0.4022, 0.5529, 0.7274], ["In", 0.8265, 0.4561, 0.5013], ["In", 0.5854, 0.9237, 0.6865], ["In", 0.971, 0.9931, 0.9506], ["Sc", 0.0326, 0.2148, 0.7538], ["O", 0.6349, 0.0223, 0.5763], ["N", 0.0105, 0.4376, 0.4728], ["O", 0.9322, 0.5335, 0.8169], ["O", 0.8612, 0.0903, 0.5127], ["O", 0.9383, 0.8527, 0.7196], ["O", 0.4385, 0.1605, 0.5535], ["In", 0.1473, 0.536, 0.5082], ["O", 0.4813, 0.0693, 0.6599], ["O", 0.1157, 0.3509, 0.7157], ["O", 0.5641, 0.7941, 0.9552], ["O", 0.5056, 0.2992, 0.9563], ["O", 0.9804, 0.791, 0.8131], ["In", 0.7924, 0.6697, 0.6725], ["Sc", 0.8265, 0.8876, 0.7709], ["O", 0.3291, 0.5313, 0.8632], ["O", 0.6715, 0.4733, 0.5377], ["O", 0.0582, 0.8873, 0.5453], ["O", 0.9275, 0.0471, 0.7961], ["O", 0.8054, 0.2965, 0.4621], ["In", 0.5636, 0.0262, 0.8284], ["O", 0.6275, 0.1194, 0.9849], ["O", 0.5449, 0.3841, 0.88], ["Sc", 0.9844, 0.7567, 0.5849], ["Sc", 0.4915, 0.4705, 0.8284], ["In", 0.3202, 0.477, 0.6017], ["O", 0.9018, 0.3265, 0.5462], ["Sc", 0.0017, 0.7844, 0.8821], ["Sc", 0.6772, 0.827, 0.5941], ["O", 0.1871, 0.7934, 0.873], ["Sc", 0.3402, 0.7004, 0.6918], ["In", 0.7786, 0.1583, 0.5643], ["In", 0.9855, 0.2327, 0.4925], ["O", 0.4222, 0.0665, 0.7889], ["In", 0.2224, 0.2622, 0.6688], ["O", 0.1109, 0.6177, 0.4277], ["In", 0.5637, 0.6704, 0.7541], ["O", 0.7262, 0.9156, 0.8281], ["O", 0.389, 0.3584, 0.7953], ["O", 0.0172, 0.948, 0.4622], ["O", 0.4568, 0.5761, 0.5654], ["In", 0.397, 0.4381, 0.9186], ["O", 0.3429, 0.9129, 0.5768], ["O", 0.9763, 0.6638, 0.6449], ["O", 0.7574, 0.6255, 0.482], ["O", 0.2722, 0.2899, 0.8817], ["O", 0.6195, 0.6742, 0.4194], ["O", 0.513, 0.8127, 0.6357], ["O", 0.2101, 0.1261, 0.6252], ["Sc", 0.153, 0.2903, 0.9275], ["O", 0.1256, 0.6084, 0.985], ["O", 0.4985, 0.9766, 0.4756], ["O", 0.8033, 0.3324, 0.8881], ["O", 0.3564, 0.3107, 0.7097], ["N", 0.6519, 0.5687, 0.7049], ["O", 0.8286, 0.8162, 0.559], ["O", 0.4211, 0.6087, 0.943], ["In", 0.6214, 0.4753, 0.599], ["O", 0.6748, 0.4861, 0.8066], ["In", 0.0872, 0.7995, 0.6835], ["O", 0.6789, 0.3031, 0.7032], ["O", 0.7214, 0.5639, 0.9632], ["O", 0.6556, 0.0987, 0.8909], ["In", 0.3029, 0.7017, 0.8295], ["O", 0.632, 0.1375, 0.4371], ["O", 0.2159, 0.8311, 0.4183], ["O", 0.716, 0.6374, 0.6121], ["N", 0.911, 0.1535, 0.7016], ["O", 0.2374, 0.413, 0.5471], ["O", 0.2592, 0.6785, 0.4842], ["O", 0.9509, 0.9597, 0.8854], ["In", 0.2016, 0.9429, 0.5001], ["Sc", 0.2723, 0.4277, 0.7527], ["In", 0.2814, 0.9547, 0.8947], ["O", 0.1658, 0.9943, 0.9493], ["O", 0.7454, 0.7215, 0.7746], ["In", 0.5157, 0.4136, 0.693], ["O", 0.3843, 0.0341, 0.9476], ["O", 0.1657, 0.6381, 0.7124], ["O", 0.9219, 0.5739, 0.7231], ["O", 0.1042, 0.1499, 0.4366], ["Sc", 0.3199, 0.9548, 0.7487], ["N", 0.4708, 0.3802, 0.6285], ["O", 0.1949, 0.0604, 0.8502], ["In", 0.0684, 0.0494, 0.5857], ["O", 0.471, 0.8217, 0.7273], ["O", 0.4821, 0.6547, 0.8118], ["N", 0.2598, 0.881, 0.69], ["O", 0.185, 0.567, 0.7954], ["Sc", 0.6452, 0.2702, 0.9127], ["O", 0.7517, 0.8648, 0.6547], ["O", 0.0304, 0.589, 0.5587], ["In", 0.7578, 0.7486, 0.9472], ["In", 0.2926, 0.1916, 0.8155], ["In", 0.0982, 0.9541, 0.8074], ["In", 0.7746, 0.6479, 0.8325], ["Sc", 0.0215, 0.6363, 0.7763], ["O", 0.1528, 0.4137, 0.6319], ["O", 0.2436, 0.8348, 0.7858], ["O", 0.4992, 0.5251, 0.4684], ["Sc", 0.4859, 0.9782, 0.5375], ["O", 0.6996, 0.1679, 0.8129], ["O", 0.146, 0.3098, 0.7976], ["O", 0.1756, 0.0788, 0.7602], ["Sc", 0.5694, 0.6124, 0.5162], ["N", 0.7828, 0.9412, 0.9616], ["O", 0.9041, 0.1172, 0.6117], ["O", 0.016, 0.1929, 0.9581], ["In", 0.9811, 0.4316, 0.5946], ["In", 0.1627, 0.4389, 0.8457], ["In", 0.7516, 0.1688, 0.7471], ["O", 0.056, 0.4194, 0.8988], ["In", 0.8419, 0.2775, 0.6563], ["In", 0.5217, 0.1929, 0.6123], ["O", 0.3303, 0.8247, 0.9733]]}, "definitions": "The barrier for holes is the channel's valence edge less the insulator's, and that for electrons is the insulator's conduction edge less the channel's. By our own rule, the glass's valence edge passes over one filled level for every 20 anions, which in oxides usually puts it 0.2 to 0.7 eV under the highest, and with nitrogen can put it further. Its conduction edge passes over up to as many empty levels that are spread over fewer than ten atoms.", "notes_on_the_results": {"why_null": "Most of this design's stacks have no gap, so charge can cross their interfaces and pin the line-up. The mean barriers are left null, as are those of each stack with no gap."}, "run_times": ["r²SCAN and HSE06 on the channel's crystal in our DFT code (8 atoms): 26 s on 16 vCPUs (Intel Xeon).", "melt, quench and vibrations of the glass with PET-MAD, 6 runs (114 atoms): 2,376 to 3,893 s each on 4 vCPUs (AMD EPYC).", "r²SCAN relaxation of the glass in our DFT code, 6 runs (114 atoms): 214 to 729 s each on 16 vCPUs (AMD EPYC, Intel Xeon).", "levels of the glass in our DFT code, once with HSE06 and twice with dielectric-dependent PBE0, 6 runs (114 atoms): 359 to 646 s each on 16 vCPUs (AMD EPYC).", "melt and quench of the insulator on the channel with PET-MAD, 10 runs (232 atoms): 570 to 1,318 s each on 16 vCPUs (AMD EPYC, Intel Xeon).", "r²SCAN relaxation of the stack in our DFT code, 10 runs (232 atoms): 145 to 749 s each on 16 vCPUs (AMD EPYC, Intel Xeon)."]}